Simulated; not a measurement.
{"formula": "Ba12Pd5Pt", "space_group": "C2/m", "property": "relaxed structure and formation energy", "method": {"name": "r²SCAN+rVV10", "program": "our DFT code", "known_error": "On layered crystals in our tests, it missed measured formation enthalpies by 0.08 eV per atom and volumes by 1.9% on average. Its competing phases and elements may have used any of our builds. Put on one zero, their energies agreed within 0.13 meV per atom in nine of ten, but about one magnetic run in fifty ended in another state."}, "notes": ["A learned potential took the relaxation's first steps, and DFT finished it. No distortion of lower symmetry was looked for, except any that an order of spins or orbitals brings, so the crystal may be unstable against one.", "The values with spin–orbit coupling rest on a further run, with no atom moved. All the others leave it out. In our tests on six compounds, our DFT code and VASP differed by 0.01 eV per atom on average in the coupling's effect on the formation energy.", "The hull is built from a list of measured and predicted phases of these elements, in the same method. Most of those were relaxed by a learned potential and then loosely by DFT, which in a few left the potential's cell as it was.", "In our tests the cohesive energies of 22 transition metals missed by 0.4 eV per atom on average, and a compound carries its elements' errors in proportion.", "The states at the Fermi level are averaged over about 0.1 eV.", "A label such as Ba1 counts that element's sites, in the structure's order.", "The formation energy is relative to bcc Ba, fcc Pd (ferromagnetic in r²SCAN+rVV10, unlike the real metal; the moments lower that metal by about 10 meV per Pd atom) and fcc Pt.", "Our list of phases has no other structure of this formula, so none was compared."], "values": {"formation_energy_eV_per_atom": -0.458, "energy_above_hull_meV_per_atom": 2, "cohesive_energy_eV_per_atom": 3.52, "band_gap_eV": 0.0, "states_at_fermi_level_per_eV_per_atom": 0.45, "unenhanced_sommerfeld_coefficient_mJ_per_K2_per_mol_of_atoms": 1.05, "density_g_per_cm3": 4.89, "volume_Å3_per_atom": 44.76, "magnetic_order": "none", "formation_energy_with_spin_orbit_eV_per_atom": -0.447, "band_gap_with_spin_orbit_eV": 0.0, "states_at_fermi_level_with_spin_orbit_per_eV_per_atom": 0.45, "dimensions_of_bonding": 2, "is_polar": false, "nearest_neighbours_Å": {"Ba–Pt": 3.11, "Ba–Pd": 3.15}, "neighbours": {"Ba1 and Ba3": "1 Pt at 3.11 Å and 2 Pd at 3.15 Å", "Ba2 and Ba4": "3 Pd at 3.15 Å", "Pd1, Pd2 and Pd3": "6 Ba at 3.15 Å [octahedron, angles 86 to 94°]", "Pt": "6 Ba at 3.11 Å [octahedron, angles 87 to 93°]"}, "lowest_mixture_of_other_formulas": [{"formula": "Ba2Pd", "space_group": "R3m", "share_of_atoms": 0.5, "formation_energy_eV_per_atom": -0.415, "structure_is_from": "OQMD"}, {"formula": "Ba3Pd2", "space_group": "R-3", "share_of_atoms": 0.278, "formation_energy_eV_per_atom": -0.483, "structure_is_by_analogy": true}, {"formula": "Ba3Pt", "space_group": "R-3", "share_of_atoms": 0.222, "formation_energy_eV_per_atom": -0.534, "structure_is_from": "our own calculations"}], "energy_above_that_mixture_meV_per_atom": 2}, "structure": {"cell": {"a": 7.912, "b": 13.692, "c": 15.111, "beta": 100.13}, "sites": [["Ba", "4i", 0.132, 0, 0.3856], ["Ba", "4i", 0.2945, 0, 0.8846], ["Ba", "8j", 0.1266, 0.3351, 0.3857], ["Ba", "8j", 0.2055, 0.1667, 0.1154], ["Pd", "2a", 0, 0, 0], ["Pd", "4g", 0, 0.3333, 0], ["Pd", "4h", 0, 0.1667, 0.5], ["Pt", "2d", 0, 0.5, 0.5]], "relaxed_in": "r²SCAN+rVV10", "before_relaxation": {"source": "a calculated one from the Alexandria database", "space_group": "C2/m", "cell": {"a": 7.932, "b": 14.104, "c": 15.12, "beta": 90.01}, "sites": [["Ba", "4i", 0.1676, 0, 0.3864], ["Ba", "4i", 0.3361, 0, 0.8854], ["Ba", "8j", 0.162, 0.3354, 0.3862], ["Ba", "8j", 0.1638, 0.1667, 0.1151], ["Pd", "2a", 0, 0, 0], ["Pd", "4g", 0, 0.3332, 0], ["Pd", "4h", 0, 0.167, 0.5], ["Pt", "2d", 0, 0.5, 0.5]]}}, "notes_on_the_results": {"notes": ["The strongest bonds, judged by their lengths, form layers, and the shortest contact between those is Ba–Ba at 4.80 Å.", "No lower state came from starting with parallel spins."]}, "run_times": {"relaxation_and_ground_state": ["The learned potential PET-MAD, first guess at the structure, which DFT may not use (18 atoms): 15 s on 4 vCPUs (AMD EPYC).", "Our DFT code, r²SCAN+rVV10 single point, 4 runs (18 atoms): from 11 s (42 k-points, light settings) to 30 s (18 k-points, spin-polarised) on 16 vCPUs (AMD EPYC), summing to 90 s.", "Our DFT code, r²SCAN+rVV10 relaxation, 3 runs (18 atoms): from 23 s (48 k-points, 4 steps) to 50 s (48 k-points, 8 steps) on 16 vCPUs (AMD EPYC), summing to 1.8 min.", "Our DFT code, r²SCAN+rVV10 single point with band energies (18 atoms, 60 k-points, bands at 119 k-points): 76 s on 16 vCPUs (Intel Xeon).", "Our DFT code, r²SCAN+rVV10 single point with density of states (18 atoms, 30 k-points, 240-point k-mesh for the density of states): 34 s on 16 vCPUs (Intel Xeon).", "Our DFT code, r²SCAN+rVV10+SOC single point with density of states (18 atoms, 30 k-points, 240-point k-mesh for the density of states): 84 s on 16 vCPUs (AMD EPYC).", "Together these used 1.8 vCPU-hours."]}}